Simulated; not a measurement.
{"formula": "BS2", "space_group": "P2_1/c", "property": "Raman spectrum", "method": {"name": "harmonic modes at Γ, from force constants by displacements in r²SCAN+rVV10, and Born charges and Raman tensors by perturbation theory in r²SCAN, with Placzek's formula for a powder's areas at 532 nm and 300 K, off resonance", "program": "The DFT code, with our own scripts for the modes, their symmetries and their areas", "known_error": "In our tests on 40 insulators, half of 110 measured Raman lines were met within 1.4%, and nine in ten within 7%; the line of largest area was the one that is measured strongest in 8 of 10 crystals (whose spectra we took from memory), and no efficiency was set against a measured one."}, "notes": ["Strongest means of largest area. Widths aren't calculated, and a narrow line may stand taller.", "Only a few kinds of bond are examined in naming a mode's motion, so it may also stretch others.", "The remaining notes are on the crystal's structure and ground state.", "The gap in r²SCAN+rVV10 is typically 20 to 30% too narrow, by our tests."], "caution": "Some of these results are doubtful; see the notes after them.", "values": {"lines_allowed_by_symmetry": 36, "strongest_line_cm-1": 85, "strongest_line_percent_of_area": 20, "strongest_line_efficiency_1e-9_per_cm_per_sr": 430, "total_efficiency_1e-9_per_cm_per_sr": 2200, "lines": [{"frequency_cm-1": 46, "symmetry": "Ag", "area_percent_of_strongest": null, "kinetic_energy_and_motion": "S 89%"}, {"frequency_cm-1": 49, "symmetry": "Bg", "area_percent_of_strongest": null, "kinetic_energy_and_motion": "S 86%"}, {"frequency_cm-1": 53, "symmetry": "Ag", "area_percent_of_strongest": 63, "kinetic_energy_and_motion": "S 90%"}, {"frequency_cm-1": 74, "symmetry": "Bg", "area_percent_of_strongest": 21, "kinetic_energy_and_motion": "S 99%"}, {"frequency_cm-1": 85, "symmetry": "Ag", "area_percent_of_strongest": 100, "kinetic_energy_and_motion": "S 93%"}, {"frequency_cm-1": 98, "symmetry": "Ag", "area_percent_of_strongest": 3, "kinetic_energy_and_motion": "S 95%"}, {"frequency_cm-1": 100, "symmetry": "Bg", "area_percent_of_strongest": 2, "kinetic_energy_and_motion": "S 88%"}, {"frequency_cm-1": 109, "symmetry": "Ag", "area_percent_of_strongest": 17, "kinetic_energy_and_motion": "S 88%"}, {"frequency_cm-1": 118, "symmetry": "Bg", "area_percent_of_strongest": "<1", "kinetic_energy_and_motion": "S 98%"}, {"frequency_cm-1": 136, "symmetry": "Ag", "area_percent_of_strongest": "<1", "kinetic_energy_and_motion": "S 99%"}, {"frequency_cm-1": 143, "symmetry": "Bg", "area_percent_of_strongest": 9, "kinetic_energy_and_motion": "S 97%"}, {"frequency_cm-1": 164, "symmetry": "Ag", "area_percent_of_strongest": 23, "kinetic_energy_and_motion": "S 86%"}, {"frequency_cm-1": 173, "symmetry": "Bg", "area_percent_of_strongest": 5, "kinetic_energy_and_motion": "S 91%"}, {"frequency_cm-1": 206, "symmetry": "Bg", "area_percent_of_strongest": "<1", "kinetic_energy_and_motion": "S 85%"}, {"frequency_cm-1": 318, "symmetry": "Bg", "area_percent_of_strongest": "<1", "kinetic_energy_and_motion": "S 90%"}, {"frequency_cm-1": 330, "symmetry": "Bg", "area_percent_of_strongest": 5, "kinetic_energy_and_motion": "S 89%"}, {"frequency_cm-1": 332, "symmetry": "Ag", "area_percent_of_strongest": 5, "kinetic_energy_and_motion": "S 91%"}, {"frequency_cm-1": 346, "symmetry": "Ag", "area_percent_of_strongest": 14, "kinetic_energy_and_motion": "S 92%"}, {"frequency_cm-1": 369, "symmetry": "Ag", "area_percent_of_strongest": 3, "kinetic_energy_and_motion": "B 91%"}, {"frequency_cm-1": 378, "symmetry": "Bg", "area_percent_of_strongest": "<1", "kinetic_energy_and_motion": "B 92%"}, {"frequency_cm-1": 395, "symmetry": "Bg", "area_percent_of_strongest": "<1", "kinetic_energy_and_motion": "B 90%"}, {"frequency_cm-1": 398, "symmetry": "Ag", "area_percent_of_strongest": "<1", "kinetic_energy_and_motion": "B 90%"}, {"frequency_cm-1": 443, "symmetry": "Ag", "area_percent_of_strongest": 95, "kinetic_energy_and_motion": "S 100%"}, {"frequency_cm-1": 454, "symmetry": "Bg", "area_percent_of_strongest": 1, "kinetic_energy_and_motion": "S 100%"}, {"frequency_cm-1": 457, "symmetry": "Bg", "area_percent_of_strongest": 2, "kinetic_energy_and_motion": "S 99%"}, {"frequency_cm-1": 492, "symmetry": "Ag", "area_percent_of_strongest": 9, "kinetic_energy_and_motion": "S 100%"}, {"frequency_cm-1": 511, "symmetry": "Ag", "area_percent_of_strongest": 32, "kinetic_energy_and_motion": "S 100%"}, {"frequency_cm-1": 518, "symmetry": "Bg", "area_percent_of_strongest": 10, "kinetic_energy_and_motion": "S 100%"}, {"frequency_cm-1": 842, "symmetry": "Ag", "area_percent_of_strongest": 6, "kinetic_energy_and_motion": "B 81%, S 19%; stretches B–S"}, {"frequency_cm-1": 847, "symmetry": "Bg", "area_percent_of_strongest": 8, "kinetic_energy_and_motion": "B 82%, S 18%; stretches B–S"}, {"frequency_cm-1": 888, "symmetry": "Ag", "area_percent_of_strongest": 3, "kinetic_energy_and_motion": "B 87%; stretches B–S"}, {"frequency_cm-1": 908, "symmetry": "Bg", "area_percent_of_strongest": 3, "kinetic_energy_and_motion": "B 89%; stretches B–S"}, {"frequency_cm-1": 927, "symmetry": "Bg", "area_percent_of_strongest": "<1", "kinetic_energy_and_motion": "B 84%, S 16%; stretches B–S"}, {"frequency_cm-1": 954, "symmetry": "Ag", "area_percent_of_strongest": 24, "kinetic_energy_and_motion": "B 85%, S 15%; stretches B–S"}, {"frequency_cm-1": 966, "symmetry": "Ag", "area_percent_of_strongest": 35, "kinetic_energy_and_motion": "B 89%; stretches B–S"}, {"frequency_cm-1": 1006, "symmetry": "Bg", "area_percent_of_strongest": 2, "kinetic_energy_and_motion": "B 85%; stretches B–S"}], "optical_modes_by_where_symmetry_allows_them": {"Raman": "18Ag + 18Bg", "infrared": "17Au + 16Bu"}, "mean_electronic_permittivity": 4.27}, "structure": {"cell": {"a": 6.806, "b": 10.544, "c": 7.683, "beta": 117.68}, "sites": [["B", "4e", 0.02, 0.1344, 0.2516], ["B", "4e", 0.1728, 0.6334, 0.7655], ["S", "4e", 0.0832, 0.1977, 0.759], ["S", "4e", 0.2451, 0.5857, 0.2753], ["S", "4e", 0.245, 0.0329, 0.2728], ["S", "4e", 0.3886, 0.7393, 0.7845]], "relaxed_in": "r²SCAN+rVV10", "starting_structure": "a calculated one from the Materials Cloud three-dimensional crystals database, as copied in the data set Massive Atomic Diversity"}, "ground_state": {"method": "r²SCAN+rVV10", "program": "dft", "energy_above_hull_meV_per_atom": 0, "magnetic_order": "none"}, "notes_on_the_results": {"notes": ["Its lines under 50 cm⁻¹ aren't counted among the strongest, in the shares or in the efficiencies. They lie close to the laser's own line, and their areas go nearly as the inverse square of an unsure frequency. As calculated, and in percent of the strongest line above 50 cm⁻¹, those areas are 102 at 46 and 6 at 49 cm⁻¹.", "The line at 443 cm⁻¹ is 95% as strong as the strongest, so a small error could make them change places.", "For the three strongest lines above 50 cm⁻¹, the sites with at least 15% of the kinetic energy are: S3 (46%) and S1 (40%) in the Ag line at 85 cm⁻¹; S1 (44%) and S2 (32%) in the Ag line at 443 cm⁻¹; S4 (37%), S2 (26%) and S1 (17%) in the Ag line at 53 cm⁻¹. An element's sites are numbered in the structure's order.", "With a least direct gap of only 2.72 eV in r²SCAN+rVV10, the Raman strengths are rough, and in our test a gap of 1.2 eV gave ZnO the wrong strongest line. They grow fast as a gap narrows, so any error in the gap shows in them, and a laser of 2.33 eV that is near the real gap, or above it, gives other strengths, by resonance.", "A separate calculation of its harmonic spectrum, by frozen waves, found no imaginary mode at its own wavevectors."]}, "run_times": {"this_property": ["r²SCAN+rVV10 finite-difference Γ-point phonons with their ground state (24 atoms, 32 k-points): 2.6 min on 16 vCPUs (AMD EPYC).", "r²SCAN DFPT permittivity and Born charges with their ground state (24 atoms, 32 k-points, further k-points of its own for the field's response): 18 s on 16 vCPUs (AMD EPYC).", "r²SCAN DFPT Raman tensors and χ⁽²⁾ with their ground state (24 atoms, 36 k-points, further k-points of its own for the field's response): 97 s on 16 vCPUs (AMD EPYC).", "Together these used 72 vCPU-minutes."]}}